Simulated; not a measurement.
{"formula": "Rb4Ag3F10", "space_group": "I4/mmm", "property": "band gap", "method": {"name": "HSE06, without phonons or spin–orbit coupling", "program": "dft", "known_error": "In our tests HSE06 left no gap in two magnets that are measured to have one of about 1 eV or more."}, "notes": ["The calculation keeps the crystal's symmetry, so it could miss a gap that needs orbitals or charges to order, or atoms to pair.", "The remaining notes are on the crystal's structure and ground state.", "Without a U, r²SCAN can turn an insulating oxide or halide with moments into a metal.", "r²SCAN can give a metal moments that are too large, or that the real one lacks, and can choose the wrong order."], "caution": "Some of these results are doubtful; see the notes after them.", "structure": {"cell": {"a": 4.366, "c": 31.028}, "sites": [["Rb", "4e", 0, 0, 0.2983], ["Rb", "4e", 0, 0, 0.4313], ["Ag", "2a", 0, 0, 0], ["Ag", "4e", 0, 0, 0.1395], ["F", "4c", 0, 0.5, 0], ["F", "4e", 0, 0, 0.0698], ["F", "4e", 0, 0, 0.2099], ["F", "8g", 0, 0.5, 0.138]], "relaxed_in": "r²SCAN", "starting_structure": "a calculated one from the Alexandria database"}, "values": {"band_gap_eV": 0.0, "sizes_of_the_largest_moments_within_atomic_spheres_μB": {"Ag": 0.61, "F": 0.12}}, "ground_state": {"method": "r²SCAN", "program": "dft", "energy_above_hull_meV_per_atom": 2, "band_gap_eV": 0.0, "magnetic_order": "ferrimagnetic", "kind_of_order_is_decided_in_this_method": false}, "notes_on_the_results": {"notes": ["Neither spin has a gap at the Fermi level in HSE06.", "HSE06's run for the gap ends with other moments than the ground state's: the net moment per formula unit goes from 0.67 to 1.53 μB.", "The remaining notes are on the crystal's structure and ground state.", "The magnetic order is undecided, since the lowest states are too close to rank with confidence."]}, "run_times": {"this_property": ["HSE06 single point with band energies, 2 runs (17 atoms, 49 k-points, bands at 4 k-points, spin-polarised): 51 to 80 s each on 16 vCPUs.", "PBEsol+U single point, 2 runs (17 atoms, 25 k-points, spin-polarised): 15 to 23 s each on 4 vCPUs (Intel Xeon).", "PBEsol+U search for the lowest filling of the orbitals (17 atoms, 25 k-points, spin-polarised, light settings): 19 s on 4 vCPUs (Intel Xeon).", "Together these used 39 vCPU-minutes."]}}